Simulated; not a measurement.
{"material": "amorphous SiO₂/largely crystalline HfO₂ with an oxide layer of Ag", "family": "dipole layers between amorphous silica and largely crystalline hafnia", "design": {"dopant": "Ag", "codopant": null, "share": 50}, "added_cations_1e14_per_cm2": {"Ag": 7.26}, "method": "Learned potentials made this structure. NEP89 quenched the two films, and PET-MAD relaxed them, and then, with every mass set to 25 u, melted the middle of the stack at 5000 K, held it at 3200 K for 4.5 ps, cooled it to 1400 K in 9 ps and then to 100 K, and relaxed it. r²SCAN at 500 eV (PAW, Γ point, dipole correction) then relaxed it for up to 12 steps, towards 0.12 eV/Å. Atoms tagged 0 stayed where the potentials put them, and those tagged 2 moved as one body. The undoped stacks' and crystalline oxides' values were calculated beforehand in the DFT code, with the same PAW files. A threshold shift is the vacuum step of a blank, which is the same stack with a layer of HfO₂, less this stack's.", "check_against_measurements": "This method missed its check: for six elements, differences between mean shifts were 0.32 V off, where 0.25 was allowed and predicting no change gives 0.44. That supports a large change's direction, and not its size. The other quantities are unchecked. No measured shift was compared for Ag.", "limits": "There is no silicon channel, gate metal or fixed charge, and the layer was put at the interface by hand. The potentials have no explicit long-range electrostatics. PET-MAD's energies favour large dipoles more than r²SCAN's do, so it probably exaggerates differences between layers. The slab's free faces can set its gap. The melt's height is fixed by an assumed volume for each oxide, which the added thickness mostly repeats.", "note": "This is one small glass. Its step scatters from glass to glass by 0.6 to 1.2 V, depending on the layer, so only the mean of many is a prediction. A state's shares are as the DFT code divides it among the atoms, and another division would give other shares.", "zero_of_the_shifts": "The blank only adds HfO₂ to HfO₂, which should shift nothing, yet its vacuum step lies 0.26 ± 0.05 V from that of the stack with no layer, for an unknown cause. So the zero of these shifts is unsure by about that much, and those from the blank were mostly more negative than the measured ones.", "threshold_shift_of_all_cells_V": {"mean": -0.943, "standard_error": 0.082, "cells": 121, "mean_from_the_stack_with_no_layer": -0.669}, "r2SCAN": {"vacuum_step_hafnia_less_silica_eV": -2.038, "slab_gap_eV": 2.026, "highest_filled_state_shares": {"O": 0.42, "Si": 0.01, "Hf": 0.03, "Ag": 0.54}, "lowest_empty_state_shares": {"O": 0.34, "Si": 0.02, "Hf": 0.04, "Ag": 0.59}, "threshold_shift_V": 1.29, "largest_force_left_eV_per_angstrom": 0.109, "dopants": {"Ag": {"effective_coordination_number": 2.61, "oxygen_bond_angstrom": 2.262, "share_of_its_oxygens_on_Si": 0.32, "share_of_its_oxygens_on_Hf": 0.74}}, "Si_O_Si_bridges": 46, "oxygens_on_one_Si": 5, "O_O_bonds": 0}, "structure_from_the_learned_potentials": {"cell_angstrom": [10.5, 10.5, 28.0], "elements": "O Si Si O Si Si O O O O O O O O Si Si O Si O O Si O Si O O O O O O O O O Si Si Si Si O Si O O O O O O O O O Si Si Si O O Si O Si Si Si O O Si O Si O O O O O O O O Si O O O O Hf O Hf Hf O O Hf O O Hf O O O O O O O O O Hf O O O O Hf Hf O Hf Hf Hf O O Hf O Hf O O Hf Hf Hf O Hf O Hf Hf O Hf O O O O O O O O O O O O Hf O O Hf O O Hf Hf O O Ag O O Ag Ag Ag Ag Ag O Ag O Ag", "tags": "001111010100100111101010100001111000001110011111100001000101111000001001212112212111211222221112121212211222212222211212111111122121111222211212111111111111", "positions_angstrom": [[3.792, 8.636, 7.521], [7.759, 6.128, 5.788], [9.783, 0.957, 9.241], [7.24, 9.417, 11.65], [10.417, 8.712, 8.681], [10.313, 4.977, 10.806], [2.529, 9.743, 5.592], [3.9, 5.281, 9.685], [0.84, 8.974, 7.395], [9.551, 7.39, 8.782], [9.82, 1.981, 7.924], [0.315, 0.647, 5.904], [0.895, 8.719, 9.975], [5.934, 2.507, 5.498], [5.158, 8.145, 8.262], [5.624, 9.578, 10.987], [7.268, 1.494, 12.412], [3.173, 1.2, 8.892], [1.171, 5.695, 10.18], [5.305, 6.587, 7.88], [1.68, 10.002, 10.568], [7.894, 6.068, 7.399], [2.7, 5.594, 10.726], [7.062, 10.428, 5.452], [6.017, 2.433, 10.204], [6.581, 5.103, 5.34], [7.075, 1.338, 7.65], [5.059, 8.904, 5.215], [7.426, 7.683, 5.379], [5.149, 8.356, 9.881], [2.691, 4.212, 11.631], [6.297, 10.438, 9.691], [5.809, 1.904, 11.772], [0.003, 4.905, 5.927], [1.467, 10.311, 6.677], [2.9, 5.617, 5.721], [6.392, 8.9, 7.52], [5.436, 4.038, 5.805], [2.132, 1.943, 12.342], [3.026, 6.909, 11.56], [8.67, 1.144, 10.395], [0.161, 3.307, 5.774], [8.515, 2.015, 5.601], [5.162, 2.987, 12.846], [0.308, 3.411, 10.931], [0.681, 0.777, 10.176], [2.66, 2.522, 9.688], [8.199, 0.327, 11.758], [6.083, 1.325, 8.955], [7.073, 1.446, 6.031], [10.377, 5.223, 7.526], [4.625, 1.343, 8.229], [3.629, 8.592, 5.885], [9.064, 5.022, 9.733], [6.535, 8.962, 5.881], [9.963, 1.967, 6.304], [4.356, 5.309, 8.145], [2.156, 9.458, 12.029], [9.2, 5.596, 5.206], [1.841, 2.845, 11.056], [3.085, 10.407, 9.879], [3.19, 8.234, 12.481], [9.432, 9.984, 8.668], [1.372, 5.433, 5.253], [4.016, 4.548, 5.134], [2.956, 5.472, 7.346], [5.168, 4.098, 7.42], [2.117, 0.875, 7.75], [9.445, 10.349, 12.662], [3.246, 7.139, 5.313], [9.157, 5.873, 8.379], [4.775, 8.655, 12.323], [4.227, 7.528, 22.866], [4.414, 7.031, 15.671], [0.73, 10.343, 22.821], [2.345, 5.133, 18.726], [2.512, 9.3, 17.076], [0.729, 3.723, 21.331], [4.23, 8.974, 21.344], [1.806, 2.327, 15.096], [5.981, 5.138, 20.85], [8.021, 2.688, 16.978], [5.701, 6.795, 18.263], [0.788, 7.286, 15.763], [4.228, 3.722, 21.333], [0.786, 6.427, 19.162], [0.72, 3.918, 19.136], [5.981, 10.388, 20.86], [0.728, 5.088, 22.806], [7.727, 10.342, 22.82], [7.731, 5.089, 22.806], [2.479, 5.137, 20.85], [7.806, 4.246, 19.153], [4.253, 3.854, 15.142], [2.449, 10.496, 18.736], [7.726, 2.284, 22.862], [2.628, 7.887, 13.945], [7.726, 7.529, 22.865], [4.17, 4.203, 19.123], [5.978, 6.384, 22.436], [2.558, 6.331, 15.412], [4.227, 2.282, 22.864], [0.729, 8.976, 21.346], [0.789, 2.84, 16.792], [2.921, 3.301, 13.699], [2.48, 2.608, 21.049], [9.479, 7.862, 21.054], [7.729, 8.976, 21.345], [9.478, 10.388, 20.864], [4.49, 8.096, 17.35], [5.978, 7.861, 21.053], [2.478, 10.389, 20.862], [9.478, 6.383, 22.436], [9.477, 1.141, 22.445], [2.478, 6.384, 22.436], [0.835, 9.242, 19.167], [9.606, 5.267, 18.737], [0.729, 2.285, 22.861], [0.8, 7.828, 17.747], [5.978, 1.137, 22.443], [7.364, 2.439, 15.134], [6.166, 3.886, 14.629], [9.681, 1.654, 16.388], [1.954, 4.591, 16.81], [9.567, 4.092, 17.085], [2.72, 6.86, 17.678], [1.503, 1.545, 18.026], [9.478, 2.609, 21.051], [4.233, 10.34, 22.818], [4.186, 9.194, 19.237], [4.23, 5.088, 22.806], [9.332, 6.998, 17.713], [6.438, 4.154, 16.814], [4.126, 1.259, 18.541], [5.752, 0.253, 18.72], [9.479, 5.137, 20.849], [5.977, 2.609, 21.05], [7.727, 3.724, 21.332], [2.479, 7.863, 21.054], [2.041, 5.007, 14.04], [5.967, 4.945, 18.615], [2.478, 1.139, 22.444], [5.796, 9.578, 17.169], [0.729, 7.529, 22.865], [9.538, 0.786, 14.516], [9.731, 5.714, 12.108], [4.997, 0.495, 11.71], [8.089, 6.494, 16.001], [1.879, 0.119, 15.405], [10.199, 6.182, 14.15], [5.929, 7.23, 13.565], [8.425, 7.494, 11.977], [7.198, 1.495, 18.293], [0.353, 8.867, 13.74], [7.052, 5.605, 14.34], [4.021, 2.658, 16.935]]}, "structure_after_r2SCAN": {"cell_angstrom": [10.5, 10.5, 28.0], "elements": "O Si Si O Si Si O O O O O O O O Si Si O Si O O Si O Si O O O O O O O O O Si Si Si Si O Si O O O O O O O O O Si Si Si O O Si O Si Si Si O O Si O Si O O O O O O O O Si O O O O Hf O Hf Hf O O Hf O O Hf O O O O O O O O O Hf O O O O Hf Hf O Hf Hf Hf O O Hf O Hf O O Hf Hf Hf O Hf O Hf Hf O Hf O O O O O O O O O O O O Hf O O Hf O O Hf Hf O O Ag O O Ag Ag Ag Ag Ag O Ag O Ag", "tags": "001111010100100111101010100001111000001110011111100001000101111000001001212112212111211222221112121212211222212222211212111111122121111222211212111111111111", "positions_angstrom": [[3.792, 8.636, 7.521], [7.759, 6.128, 5.788], [9.79, 0.958, 9.234], [7.268, 9.43, 11.617], [10.424, 8.708, 8.686], [10.334, 4.965, 10.777], [2.529, 9.743, 5.592], [3.929, 5.282, 9.682], [0.84, 8.974, 7.395], [9.561, 7.384, 8.794], [9.82, 1.981, 7.924], [0.315, 0.647, 5.904], [0.904, 8.719, 9.981], [5.934, 2.507, 5.498], [5.158, 8.145, 8.262], [5.652, 9.603, 10.96], [7.309, 1.48, 12.397], [3.174, 1.195, 8.89], [1.184, 5.683, 10.135], [5.305, 6.587, 7.88], [1.681, 10.006, 10.57], [7.894, 6.068, 7.399], [2.708, 5.611, 10.684], [7.062, 10.428, 5.452], [6.048, 2.455, 10.189], [6.581, 5.103, 5.34], [7.075, 1.338, 7.65], [5.059, 8.904, 5.215], [7.426, 7.683, 5.379], [5.163, 8.382, 9.865], [2.727, 4.228, 11.581], [6.316, 10.459, 9.675], [5.866, 1.915, 11.756], [0.003, 4.905, 5.927], [1.467, 10.311, 6.677], [2.9, 5.617, 5.721], [6.392, 8.9, 7.52], [5.436, 4.038, 5.805], [2.193, 1.974, 12.337], [3.033, 6.942, 11.485], [8.673, 1.178, 10.365], [0.161, 3.307, 5.774], [8.515, 2.015, 5.601], [5.254, 3.024, 12.827], [0.332, 3.407, 10.934], [0.683, 0.775, 10.179], [2.664, 2.523, 9.673], [8.229, 0.325, 11.71], [6.087, 1.344, 8.945], [7.073, 1.446, 6.031], [10.377, 5.223, 7.526], [4.625, 1.343, 8.229], [3.629, 8.592, 5.885], [9.072, 5.007, 9.726], [6.535, 8.962, 5.881], [9.963, 1.967, 6.304], [4.356, 5.309, 8.145], [2.165, 9.459, 12.036], [9.2, 5.596, 5.206], [1.867, 2.857, 11.047], [3.088, 10.408, 9.884], [3.25, 8.247, 12.42], [9.438, 9.978, 8.684], [1.372, 5.433, 5.253], [4.016, 4.548, 5.134], [2.956, 5.472, 7.346], [5.168, 4.098, 7.42], [2.117, 0.875, 7.75], [9.512, 10.331, 12.551], [3.246, 7.139, 5.313], [9.157, 5.873, 8.379], [4.813, 8.698, 12.256], [4.568, 7.652, 22.67], [4.77, 7.158, 15.478], [1.07, 10.466, 22.625], [2.682, 5.207, 18.552], [2.823, 9.356, 16.885], [1.07, 3.847, 21.135], [4.57, 9.098, 21.148], [2.23, 2.306, 15.086], [6.322, 5.262, 20.654], [8.312, 2.825, 16.745], [6.038, 6.919, 18.087], [1.113, 7.121, 15.672], [4.569, 3.846, 21.138], [1.129, 6.504, 18.942], [1.035, 4.009, 18.954], [6.322, 10.512, 20.664], [1.069, 5.212, 22.61], [8.067, 10.466, 22.625], [8.072, 5.213, 22.61], [2.82, 5.26, 20.654], [8.132, 4.359, 18.956], [4.421, 4.348, 14.948], [2.768, 10.565, 18.533], [8.067, 2.408, 22.666], [2.819, 7.861, 13.904], [8.067, 7.653, 22.669], [4.516, 4.299, 18.943], [6.318, 6.508, 22.24], [2.963, 6.238, 15.286], [4.567, 2.406, 22.668], [1.07, 9.1, 21.151], [1.084, 2.877, 16.684], [3.118, 3.355, 13.601], [2.82, 2.732, 20.853], [9.82, 7.985, 20.859], [8.069, 9.099, 21.149], [9.818, 10.512, 20.669], [4.827, 8.203, 17.141], [6.318, 7.985, 20.857], [2.819, 10.513, 20.666], [9.818, 6.507, 22.24], [9.818, 1.265, 22.249], [2.819, 6.508, 22.24], [1.186, 9.312, 18.993], [9.927, 5.378, 18.533], [1.069, 2.408, 22.665], [1.154, 7.902, 17.541], [6.319, 1.261, 22.247], [7.596, 2.634, 14.933], [6.382, 4.111, 14.518], [9.956, 1.753, 16.18], [2.324, 4.568, 16.688], [9.883, 4.195, 16.888], [3.106, 6.894, 17.485], [1.73, 1.58, 17.929], [9.818, 2.733, 20.855], [4.573, 10.464, 22.622], [4.528, 9.309, 19.039], [4.57, 5.212, 22.611], [9.636, 7.124, 17.567], [6.689, 4.301, 16.636], [4.434, 1.35, 18.223], [6.058, 0.368, 18.487], [9.82, 5.26, 20.653], [6.317, 2.733, 20.854], [8.068, 3.847, 21.136], [2.82, 7.986, 20.858], [2.133, 4.989, 13.948], [6.291, 5.081, 18.454], [2.819, 1.263, 22.248], [6.125, 9.689, 16.946], [1.069, 7.652, 22.669], [9.767, 0.816, 14.359], [9.782, 5.708, 12.082], [5.023, 0.53, 11.694], [8.424, 6.681, 15.802], [2.213, 0.021, 14.997], [10.535, 6.138, 14.013], [6.107, 7.385, 13.481], [8.555, 7.548, 12.023], [7.483, 1.628, 18.052], [0.361, 8.803, 13.676], [7.332, 5.752, 14.161], [4.337, 2.811, 16.643]]}, "run_times": ["melt and quench of 2 cells with the learned potential PET-MAD, 64 runs (156 atoms): 2,082 to 5,046 s each on 4 vCPUs (AMD EPYC, Intel Xeon).", "r²SCAN relaxation, 124 runs (156 atoms): 103 to 966 s each on 16 vCPUs (AMD EPYC, Intel Xeon).", "HSE06 single point, 4 runs (156 atoms): 426 to 676 s each on 16 vCPUs (AMD EPYC, Intel Xeon)."]}